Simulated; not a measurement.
{"formula": "CaMnP4O12", "space_group": "C2/c", "property": "lattice thermal conductivity", "of": {"temperature_K": 300}, "method": {"name": "the phonons' Boltzmann equation with three-phonon, four-phonon and isotope scattering but none by spins, and wave-like tunnelling between branches, on forces from r²SCAN+U", "program": "The DFT code, and phono3py 4.13, with our own scripts for the force constants, the four-phonon rates and the isotopes' scattering", "known_error": "In our test of r²SCAN near 300 K on 44 crystals that are bonded in three dimensions, it lay typically 13% above single crystals' measured values and 50% above polycrystals', and one in ten was off by a factor of 2. None of those was a metal or a magnet, or held hydrogen. Our first tests had four-phonon rates from the quartic constants alone. With this record's method, on r²SCAN's or r²SCAN+rVV10's forces from the DFT code, 68 crystals' conductivities near 300 K lay a median of 12% above their measured values, and missed them by a factor of 1.3 on average. Most of those have no molecular ion."}, "notes": ["The crystal is taken as perfectly ordered, and any mixing of its elements on one kind of site, as in a solid solution, would usually lower the conductivity, and greatly if their masses differ widely.", "The conductivity is a mean over directions, for the perfect lattice as it is at 0 K, whether or not that survives to this temperature.", "The force constants were fitted to the forces in 70 randomly displaced supercells, with Born charges found by perturbation theory with PBEsol+U, on the crystal as relaxed in that, with a U of 3.9 eV on Mn.", "The forces are those of the antiferromagnetic state that was calculated, at 0 K. Heat that the spins carry is left out, and so is their scattering of phonons. That scattering would lower the lattice's part, above all where the spins are disordered. In our test at 300 K, MnF₂, MnO and MnTe, and NiO and Fe₂O₃ with a U, came out at 0.7 to 1.4 times their measured conductivities, but Cr₂O₃ at 3.4 times.", "The strongest bonds set the cubic forces' share, which says little of a loosely held atom.", "The carriers' medians are weighted by the heat that each mode carries, and that of the free path needn't be the product of the other two. These medians follow whichever modes still carry the heat, so more scattering can raise them.", "Branches are counted from the lowest at each wavevector.", "The phonons' mesh has 150 wavevectors, and a listed mode's share of the heat is that of all its equivalent wavevectors together. The modes nearest Γ also stand for the longer waves that the mesh misses, so their shares, and those of the lowest frequencies, depend on the mesh. The four-phonon rates are sampled at random, so the lifetime and share of a mode that is scattered mostly that way can be far off.", "Tunnelling between branches is in the conductivity, and is left out of the shares of the heat and of the medians.", "An element's sites are numbered in the order in which the structure lists them.", "The heat capacity and the diffusivity too are the vibrations' alone.", "Wavevectors q are in the reciprocal axes of the conventional cell.", "The remaining notes are on the crystal's structure and ground state.", "In our tests on oxides of divalent Mn or Ni, the gap in r²SCAN with a U was mostly too narrow, by up to 1.8 eV.", "r²SCAN+U can choose the wrong magnetic order, or give one to a crystal that really has none."], "structure": {"cell": {"a": 12.406, "b": 8.751, "c": 10.178, "beta": 119.22}, "sites": [["Ca", "4e", 0, 0.5453, 0.25], ["Mn", "4c", 0.25, 0.25, 0], ["P", "8f", 0.0041, 0.2224, 0.4726], ["P", "8f", 0.1902, 0.0034, 0.6933], ["O", "8f", 0.0393, 0.3596, 0.4189], ["O", "8f", 0.051, 0.2436, 0.9253], ["O", "8f", 0.0878, 0.1211, 0.1702], ["O", "8f", 0.1217, 0.1129, 0.5504], ["O", "8f", 0.2109, 0.4248, 0.8269], ["O", "8f", 0.2271, 0.0851, 0.8355]], "relaxed_in": "r²SCAN+U (U = 1.7 eV on Mn)", "starting_structure": "a calculated one from the Materials Project"}, "values": {"conductivity_W_per_m_K": 1.2, "conductivity_by_axis_W_per_m_K": {"a": 1.1, "b": 1.4, "c": 1.2}, "principal_conductivities_W_per_m_K": [1.1, 1.3, 1.4], "isotopically_pure_conductivity_W_per_m_K": 1.2, "conductivity_in_100_nm_grains_W_per_m_K": 1.2, "conductivity_by_axis_within_one_100_nm_grain_W_per_m_K": {"a": 1.0, "b": 1.3, "c": 1.1}, "frequency_below_which_heat_is_carried_in_100_nm_grains_cm-1": {"50%": 88, "90%": 268}, "percent_of_heat_by_the_lowest_three_branches_in_100_nm_grains": 44, "lattice_thermal_diffusivity_mm2_per_s": 0.63, "isochoric_heat_capacity_MJ_per_m3_K": 1.98, "heat_carriers": {"median_free_path_nm": 3.0, "median_speed_km_per_s": 2.1, "median_lifetime_ps": 1.9, "percent_of_heat_capacity_that_carries_half_the_heat": 1.9}, "frequency_below_which_heat_is_carried_cm-1": {"50%": 77, "90%": 254}, "percent_of_heat_by_frequency_cm-1": {"0 to 100": 59, "100 to 200": 25, "200 to 300": 8, "300 to 400": 1, "400 to 500": 0, "500 to 600": 3, "over 600": 3}, "percent_of_heat_by_branch": {"1": 27, "2": 15, "3": 6, "4": 0, "5": 0, "6": 2, "7 to 108": 49}, "modes_that_carry_the_most_heat": [{"branch": 1, "at": "q = (0, 0, 1/5)", "equivalent_wavevectors": 2, "frequency_cm-1": 23, "speed_km_per_s": 3.8, "lifetime_ps": 12, "percent_of_heat": 4.1}, {"branch": 1, "at": "q = (0, 1/5, 1/5)", "equivalent_wavevectors": 4, "frequency_cm-1": 25, "speed_km_per_s": 2.5, "lifetime_ps": 12, "percent_of_heat": 3.0}, {"branch": 1, "at": "q = (1/3, 1/5, 0)", "equivalent_wavevectors": 4, "frequency_cm-1": 38, "speed_km_per_s": 3.7, "lifetime_ps": 4.4, "percent_of_heat": 2.7}, {"branch": 1, "at": "q = (1/3, 1/5, −1/5)", "equivalent_wavevectors": 4, "frequency_cm-1": 32, "speed_km_per_s": 2.6, "lifetime_ps": 8.5, "percent_of_heat": 2.7}, {"branch": 2, "at": "q = (0, 1/5, 1/5)", "equivalent_wavevectors": 4, "frequency_cm-1": 31, "speed_km_per_s": 3.2, "lifetime_ps": 5.0, "percent_of_heat": 2.2}, {"branch": 1, "at": "q = (1/3, 0, −1/5)", "equivalent_wavevectors": 2, "frequency_cm-1": 29, "speed_km_per_s": 3.2, "lifetime_ps": 7.0, "percent_of_heat": 2.1}, {"branch": 3, "at": "q = (0, 1/5, 0)", "equivalent_wavevectors": 2, "frequency_cm-1": 46, "speed_km_per_s": 5.7, "lifetime_ps": 2.5, "percent_of_heat": 2.0}, {"branch": 2, "at": "q = (0, 0, 1/5)", "equivalent_wavevectors": 2, "frequency_cm-1": 32, "speed_km_per_s": 4.1, "lifetime_ps": 5.0, "percent_of_heat": 2.0}], "heat_capacity_weighted_anharmonic_linewidth_percent_of_frequency": 3.6, "that_linewidth_without_four_phonon_scattering_percent": 2.3, "cubic_forces_at_classical_thermal_displacements_percent_of_harmonic": 13, "four_phonon_percent_of_heat_carrying_phonons_scattering": 32, "tunnelling_percent_of_conductivity": 36}, "ground_state": {"method": "r²SCAN+U", "program": "dft", "energy_above_hull_meV_per_atom": 1, "magnetic_order": "antiferromagnetic"}, "notes_on_the_results": {"notes": ["The isotopes' scattering is by Tamura's formula, with each atom's density of modes from our own sum over 9,259 wavevectors, in place of phono3py's widths.", "The four-phonon rates are our own sum of the golden rule. Beside the quartic constants, their amplitude has the cubic ones in second order, which cancel much of the quartic term where stiff bonds swing. Here four-phonon scattering still gives much of the mean linewidth. Small errors in the fitted constants can spoil that cancellation, so the linewidth may be too high, and the conductivity too low.", "Resonances, which the three-phonon rates already count, are subtracted from the four-phonon ones, and a rate that then falls below zero is set to zero.", "The direction of the lowest principal value lies 16° from a.", "The conductivity along a may not be converged, since the mesh of phonons has no more wavevectors along a than the coarser one that checks it.", "The conductivity would be 51% higher without four-phonon scattering, and unchanged in the relaxation-time approximation.", "Our own correction for the longest sound waves, which phono3py's mesh samples poorly, gives 8% of the conductivity.", "The grains' walls are taken to scatter every phonon. The conductivity in grains includes 0.45 W/(m K) of tunnelling, which was calculated again with the walls' scattering added to the modes' widths. The values by axis within one grain include tunnelling.", "Tunnelling isn't calculated again for the mean values without four-phonon scattering and with one isotope of each element, but is held at 0.45 W/(m K).", "By the fitted force constants, the lowest optical mode at Γ is 64 cm⁻¹, with 95% of its kinetic energy on O (43% on O4 and 30% on O3); and the lowest mode of the waves that double the cell, at the zone-boundary point q = (1, 0, 0), is 46 cm⁻¹, with 76% of its kinetic energy on O (30% on O4 and 21% on O3) and 12% on Mn. A mode can be low because its atoms are heavy, so these shares needn't show which atom is held most loosely.", "A separate calculation of its harmonic spectrum, by frozen waves, found no imaginary mode at its own wavevectors."]}, "run_times": {"this_property": ["Drawing of randomly displaced supercells: 5 s on 4 vCPUs (Intel Xeon).", "r²SCAN+U single point, 74 runs (spin-polarised): from 14 s (108 atoms, 2 k-points) to 1.7 min (180 atoms, 6 k-points) on 16 vCPUs (AMD EPYC), summing to 44 min.", "PBEsol+U single point, 2 runs (36 atoms, spin-polarised): 13 s (18 k-points) and 27 s (84 k-points) on 16 vCPUs (AMD EPYC).", "PBEsol+U relaxation (36 atoms, 18 k-points, spin-polarised, 7 steps): 23 s on 16 vCPUs (AMD EPYC).", "PBEsol+U single point with band energies, 2 runs (36 atoms, 84 k-points, spin-polarised): 38 s (bands at 44 k-points) and 89 s (bands at 111 k-points) on 16 vCPUs (AMD EPYC).", "PBEsol+U DFPT permittivity and Born charges with their ground state (36 atoms, 18 k-points, further k-points of its own for the field's response, spin-polarised): 1.8 min on 16 vCPUs (AMD EPYC).", "phono3py and our own script, phonon Boltzmann transport with three-phonon scattering and randomly sampled four-phonon processes, after a fit of force constants to given forces (36 atoms, 150 three-phonon q-points): 27 min on 16 vCPUs (AMD EPYC).", "Together these used 20 vCPU-hours."]}}